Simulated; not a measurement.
{"formula": "ZrO2", "space_group": "Pca2_1", "property": "point defect", "of": {"defect": "Ge on Zr's site"}, "method": {"name": "HSE06 supercell at one k-point, with the atoms relaxed from where r²SCAN left them after a search in PBEsol, and corrected for its size, with r²SCAN's changes of energy in a larger supercell of 192 atoms", "program": "VASP 6.6.1, with our DFT code for the band gap and the permittivities, and pydefect 0.10.1 for the correction", "known_error": "This sort of defect wasn't checked systematically, but donors' levels deeper than 0.1 eV were 0.3 eV from measured ones on average, and anion vacancies' 0.5 eV; it binds localised holes less deeply than our study in r²SCAN, by up to 2 eV in the widest gaps; those tests had no larger supercell and no relaxation in the hybrid. This method failed a later check on impurities of many sorts, though it would have passed without the cases in Ge. It missed 11 of 52 measured levels, and we allowed at most a fifth. With each missed one put at a band edge, it was off by 17% of the gap on average, and a guess of mid-gap by 24%. That leaves out 54 more, which it hadn't settled or hadn't been run for. Of the 33 in hosts other than Ge it missed 2, and was off by 9%, against that guess's 24%."}, "notes": ["Charges from +2 to −2 were calculated, in a supercell of 96 atoms whose images lie 10.6 Å apart. There, at one mean-value k-point, away from Γ, VASP relaxed 44 defect structures with PBEsol, and then, with r²SCAN, the best at each charge that the defect held. A relaxation stops, often at its first step in the second functional, once it is predicted to gain under 4 meV more in the first or 8 meV in the second, and that gain is counted. One that runs out of steps may have up to 50 meV left. The size correction (after Kumagai and Oba) uses a static permittivity of 22 to 28 by axis.", "An electron that might trap itself beside it wasn't sought. This Ge has no valence electron left to give once the defect's charge is 0, so at +2 the further holes are on the host's atoms, some of which may have formed a new bond. Only the nearest neighbours are listed, so longer bonds may be left out.", "The remaining notes are on the crystal's structure and ground state.", "The gap in r²SCAN is typically 20 to 30% too narrow, by our tests."], "caution": "Some of these results are doubtful; see the notes after them.", "values": {"host_band_gap_eV": 5.51, "stable_charges": [2, 0, -2], "transition_levels": [{"charges": "+2/0", "above_valence_band_eV": 0.99, "below_conduction_band_eV": 4.52}, {"charges": "0/-2", "above_valence_band_eV": 3.8, "below_conduction_band_eV": 1.7}]}, "structure": {"cell": {"a": 5.287, "b": 5.073, "c": 5.098}, "sites": [["Zr", "4a", 0.0306, 0.2336, 0], ["O", "4a", 0.1342, 0.4323, 0.3582], ["O", "4a", 0.2294, 0.9637, 0.7512]], "relaxed_in": "r²SCAN", "starting_structure": "a calculated one from the Materials Project"}, "ground_state": {"method": "r²SCAN", "program": "our DFT code", "energy_above_hull_meV_per_atom": 17, "magnetic_order": "none"}, "notes_on_the_results": {"notes": ["VASP then relaxed the perfect cell and six of the defect's structures in HSE06, on the same lattice. The perfect cell's atoms moved by up to 0.02 Å, which gained 0.04 eV, and the defect's structures were given the same moves beforehand. The valence-band top is the perfect cell's highest level, moved by r²SCAN's step from its k-point to the true top. The gap of 5.51 eV is HSE06's by our DFT code on r²SCAN's structure, plus the 0.01 eV by which relaxing widened it at the cell's k-point.", "With r²SCAN, VASP also relaxed the states that are stable or nearly so in a larger supercell, of 192 atoms whose images lie 14.4 Å apart, and corrected them likewise. That changed their energies by +0.05 eV at +2, +0.03 eV at +1, +0.02 eV at 0, 0.00 eV at −1 and −0.01 eV at −2. HSE06 wasn't run in that cell, and its energies at those charges are given the same changes.", "As the Fermi level rises through the gap, the defect's charge goes from +2 to 0, then −2. (+2/0) lies 0.99 eV above the valence-band top and 4.52 eV below the conduction-band bottom. It takes more than one electron at once (negative U), and there the charge +1 lies 0.28 eV higher. (0/−2) lies 3.80 eV above the valence-band top and 1.70 eV below the conduction-band bottom. It takes more than one electron at once (negative U), and there the charge −1 lies 0.35 eV higher.", "Counting from the valence-band top, the study from r²SCAN's energies, in HSE06's gap of 5.50 eV on r²SCAN's structure, has (+2/+1) unsettled at 0.88 eV; (+1/0) at 0.89 eV; (0/−2) at 3.81 eV. That study's energy at a charge of +1 isn't plain r²SCAN's, whose self-interaction tends to spread a carrier. The trapped hole's energy is taken from its orbital, as calculated in the same structure without that carrier.", "At a charge of 0, it has 6 O at 1.87 to 2.16 Å, where Zr had 7 O at 2.04 to 2.29 Å. At a charge of −2, it has 4 O at 2.00 to 2.40 Å, where Zr had 7 O at 2.04 to 2.29 Å. At a charge of +2, it has 6 O at 1.84 to 2.04 Å, where Zr had 7 O at 2.04 to 2.29 Å, and lies 0.4 Å off the site, and one O atom has moved 1.4 Å off its site.", "The defect's own relaxation in HSE06 gained 0.05 eV at +2, 0.06 eV at +1, 0.02 eV at 0, 0.03 eV at −1 and 0.02 eV at −2. With self-interaction taken out, the study in r²SCAN traps a hole 0.89 eV from the valence-band top, at a charge of +1. Methods can differ by half an eV or more on such a carrier, even on one structure.", "The following capture's numbers are only for information, and aren't settled, since one of its two states isn't counted as stable. At a charge of −2 the defect can capture a hole from the valence-band top, which frees 3.45 eV. The atoms then move, by 2.2 amu^½ Å in mass-weighted distance, and give 1.33 eV to phonons, so the emission peaks at 2.13 eV. Of that relaxation, 0.30 eV is the correction for the cell's size, mostly for the ions' polarisation beyond it. The motion and its forces are only those within the cell. By the forces that set off that motion, the phonons' mean energy is 61 meV, and so the Huang–Rhys factor is 22. That makes the band 0.67 eV wide at half its height in the cold, and 0.74 eV at 300 K. The two states' parabolas cross 0.85 eV up, which is the classical barrier to capture without light. Any error in HSE06's gap passes into these energies. This capture is at the level (−1/−2), 3.45 eV above the valence-band top and 2.05 eV below the conduction-band bottom. That isn't among the levels above, since the state at a charge of −1 misses being stable by 0.35 eV where it comes nearest. In that state, with one unpaired electron and 46% of the atoms' spin on one Ge, it has 5 O at 1.88 to 2.33 Å, where Zr had 7 O at 2.04 to 2.29 Å, and lies 0.3 Å off the site.", "In the study in r²SCAN, but for the move of the valence-band top to HSE06's, the last hole at a charge of +2 is bound hardly more deeply, if at all, than one that traps itself in the perfect crystal, which gains 0.52 eV with its self-interaction avoided. So it may belong or pass to the host, and that charge may not be stable. HSE06 often makes so wide a gap too narrow, by a few tenths of an eV or, in the widest, by over 2 eV, so levels may lie further from one edge or both than is given, and one just inside the true gap may be missed.", "The remaining notes are on the crystal's structure and ground state.", "The crystal lies 17 meV per atom above another structure of this formula, a measured one (COD 2300296) in space group P2_1/c."]}, "run_times": {"this_property": ["Our DFT code, r²SCAN single point (12 atoms, 72 k-points): 4 s on 4 vCPUs (AMD EPYC).", "Our DFT code, HSE06 single point with band energies (12 atoms, 36 k-points, bands at 8 k-points): 55 s on 16 vCPUs (Intel Xeon).", "Our DFT code, r²SCAN single point with band energies (12 atoms, 128 k-points, bands at 4 k-points): 6 s on 4 vCPUs (AMD EPYC).", "Our DFT code, r²SCAN DFPT Γ-point phonons, permittivity and Born charges with their ground state (12 atoms, 72 k-points, further k-points of its own for the field's response): 13 s on 16 vCPUs (AMD EPYC).", "pydefect, finite-size charge corrections, 66 runs: 2 to 8 s each on 4 vCPUs, summing to 3.1 min.", "Its runs, timed or not, include those on the perfect crystal, and the semilocal search for the defect's structures."]}}